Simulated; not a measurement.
{"formula": "Ba5Se4S", "space_group": "Immm", "property": "point defect", "of": {"defect": "F on S's site"}, "method": {"name": "HSE06 supercell at one k-point, with the atoms held where r²SCAN+rVV10 left them after a search in PBEsol, and corrected for its size", "program": "VASP 6.6.1, with our DFT code for the band gap and the permittivities, and pydefect 0.10.1 for the correction"}, "notes": ["Charges from +1 to −1 were calculated, in a supercell of 50 atoms whose images lie 11.4 Å apart. There, at one mean-value k-point, away from Γ, VASP relaxed eleven defect structures with PBEsol, and then, with r²SCAN+rVV10, the best at each charge that the defect held. A relaxation stops, often at its first step in the second functional, once it is predicted to gain under 4 meV more in the first or 8 meV in the second, and that gain is counted. One that runs out of steps may have up to 50 meV left. The size correction (after Kumagai and Oba) uses a static permittivity of 12.1 to 12.5 by axis.", "Only the nearest neighbours are listed, so longer bonds may be left out.", "The remaining notes are on the crystal's structure and ground state.", "The gap in r²SCAN+rVV10 is typically 20 to 30% too narrow, by our tests."], "caution": "Some of these results are doubtful; see the notes after them.", "structure": {"cell": {"a": 4.64, "b": 6.57, "c": 23.216}, "sites": [["Ba", "2a", 0, 0, 0], ["Ba", "4i", 0, 0, 0.2007], ["Ba", "4i", 0, 0, 0.4036], ["Se", "4j", 0.5, 0, 0.0996], ["Se", "4j", 0.5, 0, 0.3016], ["S", "2d", 0.5, 0, 0.5]], "relaxed_in": "r²SCAN+rVV10", "starting_structure": "a calculated one from the Alexandria database"}, "values": {"host_band_gap_eV": 2.84, "stable_charges": [1, 0], "transition_levels": [{"charges": "+1/0", "above_valence_band_eV": 2.8, "below_conduction_band_eV": 0.04, "kind": "shallow donor"}]}, "ground_state": {"method": "r²SCAN+rVV10", "program": "our DFT code", "energy_above_hull_meV_per_atom": 4, "magnetic_order": "none"}, "notes_on_the_results": {"notes": ["VASP then ran HSE06 on two of the defect's structures and on the perfect cell, with the atoms held. Those are the states that were stable in r²SCAN or might become so, and the hybrid hasn't tested any other charge. The valence-band top is the perfect cell's highest level, moved by r²SCAN's step from its k-point to the true top, and the gap of 2.8 eV is HSE06's by our DFT code.", "As the Fermi level rises through the gap, the defect's charge goes from +1 to 0. (+1/0) is shallow: no deeper state of its electron was found, and a hydrogen-like model with a calculated band mass of 0.4 free-electron masses binds it by roughly 0.036 eV. No negative state was found to be stable in the gap.", "Counting from the valence-band top, the study from r²SCAN+rVV10's energies, in the same gap, has (+1/0) shallow, about 0.036 eV from the conduction-band bottom by a hydrogen-like model.", "At a charge of +1, it has 3 Ba at 2.74 Å, where S had 6 Ba at 3.22 to 3.28 Å (of which 3 Ba are now 3.95 to 4.13 Å away), and lies 0.9 Å off the site.", "In HSE06 some of the charge is in a band at a charge of 0, so that state is left out.", "At a charge of −1 the extra electrons spread widely from each of the search's usual starting structures that settled in PBEsol, whose conduction band lies too low. So four distorted starting structures were relaxed again at a k-point where that band lies 0.53 eV higher. None gave a settled structure with those electrons localised in the gap. A DX centre isn't ruled out.", "These further numbers aren't settled. A state at a charge of 0 isn't counted, since some of the charge is in a band. If it is counted, then by HSE06's own states, at +1 and 0, (+1/0) lies 0.03 eV inside the conduction band. The energy of so spread an electron depends on the cell. At its one k-point, the perfect crystal's lowest empty level lies 0.24 eV above the conduction-band bottom, and the electron gains up to 0.07 eV by exchange with itself.", "A shallow level's depth isn't the hybrid's own, since the model takes its mass and permittivity from the study in r²SCAN. HSE06 often makes so wide a gap too narrow, by a few tenths of an eV or, in the widest, by over 2 eV, so levels may lie further from one edge or both than is given, and one just inside the true gap may be missed."], "on_the_method": {"known_error": "Twenty donors' levels were 0.13 eV from measured ones on average, but the eight deeper than 0.1 eV were 0.3 off and the worst 1.2."}}, "run_times": {"this_property": ["Our DFT code, r²SCAN single point, 2 runs (10 atoms): 9 s (25 k-points) and 16 s (120 k-points) on 4 vCPUs (AMD EPYC).", "Our DFT code, r²SCAN single point with band energies, 2 runs (10 atoms, 25 k-points): 10 s (bands at 13 k-points) and 20 s (bands at 59 k-points) on 4 vCPUs (AMD EPYC).", "Our DFT code, HSE06 single point with band energies (10 atoms, 25 k-points, bands at 4 k-points): 1.9 min on 16 vCPUs (Intel Xeon).", "Our DFT code, r²SCAN single point with band energies (10 atoms, 64 k-points, bands at 4 k-points): 31 s on 4 vCPUs (Intel Xeon).", "Our DFT code, r²SCAN DFPT Γ-point phonons, permittivity and Born charges with their ground state (10 atoms, 40 k-points, further k-points of its own for the field's response): 61 s on 16 vCPUs (Intel Xeon).", "pydefect, finite-size charge corrections, 10 runs: 1 to 3 s each on 4 vCPUs, summing to 27 s.", "Its runs, timed or not, include those on the perfect crystal, and the semilocal search for the defect's structures."]}}